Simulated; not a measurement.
{"material": "amorphous NbTaO₅ on Si", "family": "amorphous insulators on silicon, germanium and other cubic channels", "design": {"channel": "Si", "host": "Nb", "guest": "Ta", "share": 0.5, "nitrogen": 0}, "what": "one periodic stack of amorphous NbTaO₅ and Si(001), with two interfaces", "formula": "Nb16Ta16O96Si88", "method": "A stack is periodic, with two abrupt interfaces on Si(001), and has no native oxide, interlayer, hydrogen or fixed charge. The insulator has just enough extra anions to take the electrons of the faces' cut bonds. The insulator was melted and quenched between the faces by the learned potential PET-MAD, with every mass set to 25 u, under restraints that keep the channel whole, its back bonds free of anions, the anions apart and the film unpolarised. Then r²SCAN relaxed it for up to about eight steps at one k-point, with the channel's inner planes held, and lined up the two sides by the potentials at their atoms. The insulator's edges are medians over 6 cells of the glass alone, which PET-MAD quenched and r²SCAN relaxed. They are from PBE0 with 1/ε∞ of exact exchange, in one snapshot of PET-MAD's zero-point and 300 K vibrations. The channel's edges are HSE06's at r²SCAN's lattice, with the valence edge raised as spin–orbit coupling raises r²SCAN's. The code is our DFT code, but for the channel's lattice and spin–orbit shift and the glass's ε∞, which are VASP's.", "check_against_measurements": {"summary": "This method failed its check, against internal photoemission from one group on 12 channels and photoemission from seven groups on silicon. Between channels, a change in the insulator's conduction edge over the channel's valence edge was 0.68 eV off (root mean square), where 0.5 was allowed and predicting no change gives 0.70. A change of insulator was 0.69 eV off for electrons, against 0.64, and 0.87 for holes, against 0.92. Without silica, both were about twice as far off as predicting no change. Against internal photoemission, the conduction edges of insulators other than silica lay 0.5 eV too low on silicon, on average, and 0.5 eV too high on germanium. Barriers for holes were 0.7 eV too high on average, and Al₂O₃'s and HfO₂'s on silicon 0.9 to 2.3 eV too high. Nine of the alloy channels weren't compared, SiGe among them. The channel's gap, which the barrier for electrons subtracts, is unchecked, as are the density, the permittivity and the bonds.", "properties": {}}, "caveats": ["The potential feels no long-range field, and it sets where the ions near the interface end up, and so the interface's dipole. Melting eight pairs again in r²SCAN moved their mean barriers by up to 0.7 eV, and the standard errors leave that out.", "A stack has a gap if r²SCAN gives it over 0.3 eV at its one k-point. The others are averaged in, and the mean is unsound if they are the majority.", "By our own rule, a cell is partly crystallised if its cations' strongest Bragg peak is over half a perfect crystal's. Glassy ones have 0.15 to 0.4 of it, and some lie between.", "The hybrid's gaps of these glasses can miss those of real films by about 2 eV either way. Silica's is 9.9 eV against a measured 8.9 (Afanas'ev and Stesmans, 2000)."], "against_photoemission": "This very pair wasn't compared. In the check's Ta₂O₅ on Si, the barrier for holes is 0.53 eV above one group's measured value. This design may miss by another amount.", "this_stack": {"electron_barrier_ev": 0.435, "hole_barrier_ev": 3.537, "r2scan_gap_at_one_k_point_ev": 0.474}, "mean_of_all_stacks": {"electron_barrier_ev": 0.325, "hole_barrier_ev": 3.646, "percent_with_a_gap": 60.0}, "partly_crystallised": false, "strongest_bragg_peak_of_the_cations": 0.226, "mean_atom_of_the_channel_faces": {"bonds_to_insulator_anions": 2.0, "bonds_to_insulator_cations": 0.0, "bonds_along_the_face": 0.0, "share_with_under_four_bonds": 0.0}, "largest_force_left_ev_angstrom": 0.135, "quench_ps": 13.8, "structure_from_learned_potential": {"lattice_angstrom": [[10.88, 0.0, 0.0], [0.0, 10.88, 0.0], [0.0, 0.0, 32.956]], "sites_fractional": [["Si", 0.9958, 0.9698, 0.4142], ["Si", 0.2758, 0.2502, 0.4127], ["Si", 0.0214, 0.529, 0.4133], ["Si", 0.2254, 0.7356, 0.4102], ["Si", 0.5137, 0.0246, 0.4095], ["Si", 0.732, 0.218, 0.4172], ["Si", 0.4642, 0.4747, 0.4168], ["Si", 0.7798, 0.7748, 0.4112], ["Si", 0.1232, 0.368, 0.3766], ["Si", 0.3806, 0.1284, 0.3659], ["Si", 0.1232, 0.8714, 0.3671], ["Si", 0.3732, 0.6226, 0.3731], ["Si", 0.6274, 0.3755, 0.378], ["Si", 0.8805, 0.1198, 0.3756], ["Si", 0.6251, 0.8746, 0.3732], ["Si", 0.8793, 0.6281, 0.3696], ["Si", 0.9986, 0.2489, 0.3327], ["Si", 0.2506, 0.0002, 0.3289], ["Si", 0.9992, 0.7493, 0.3273], ["Si", 0.2462, 0.4962, 0.332], ["Si", 0.5079, 0.2586, 0.3298], ["Si", 0.7522, 0.0003, 0.3316], ["Si", 0.5, 0.748, 0.3318], ["Si", 0.7477, 0.4984, 0.3324], ["Si", 0.125, 0.125, 0.2889], ["Si", 0.375, 0.375, 0.2889], ["Si", 0.125, 0.625, 0.2889], ["Si", 0.375, 0.875, 0.2889], ["Si", 0.625, 0.125, 0.2889], ["Si", 0.875, 0.375, 0.2889], ["Si", 0.625, 0.625, 0.2889], ["Si", 0.875, 0.875, 0.2889], ["Si", 0.0, 0.0, 0.2476], ["Si", 0.25, 0.25, 0.2476], ["Si", 0.0, 0.5, 0.2476], ["Si", 0.25, 0.75, 0.2476], ["Si", 0.5, 0.0, 0.2476], ["Si", 0.75, 0.25, 0.2476], ["Si", 0.5, 0.5, 0.2476], ["Si", 0.75, 0.75, 0.2476], ["Si", 0.125, 0.375, 0.2063], ["Si", 0.375, 0.125, 0.2063], ["Si", 0.125, 0.875, 0.2063], ["Si", 0.375, 0.625, 0.2063], ["Si", 0.625, 0.375, 0.2063], ["Si", 0.875, 0.125, 0.2063], ["Si", 0.625, 0.875, 0.2063], ["Si", 0.875, 0.625, 0.2063], ["Si", 0.0, 0.25, 0.1651], ["Si", 0.25, 0.0, 0.1651], ["Si", 0.0, 0.75, 0.1651], ["Si", 0.25, 0.5, 0.1651], ["Si", 0.5, 0.25, 0.1651], ["Si", 0.75, 0.0, 0.1651], ["Si", 0.5, 0.75, 0.1651], ["Si", 0.75, 0.5, 0.1651], ["Si", 0.125, 0.125, 0.1238], ["Si", 0.375, 0.375, 0.1238], ["Si", 0.125, 0.625, 0.1238], ["Si", 0.375, 0.875, 0.1238], ["Si", 0.625, 0.125, 0.1238], ["Si", 0.875, 0.375, 0.1238], ["Si", 0.625, 0.625, 0.1238], ["Si", 0.875, 0.875, 0.1238], ["Si", 0.9972, 0.0082, 0.0829], ["Si", 0.2474, 0.2476, 0.0813], ["Si", 0.0031, 0.498, 0.0828], ["Si", 0.2514, 0.7477, 0.0828], ["Si", 0.501, 0.001, 0.0814], ["Si", 0.7482, 0.2511, 0.0802], ["Si", 0.4976, 0.5055, 0.0818], ["Si", 0.7466, 0.7513, 0.0832], ["Si", 0.1201, 0.3702, 0.0392], ["Si", 0.3713, 0.1213, 0.0394], ["Si", 0.1303, 0.8843, 0.0462], ["Si", 0.3728, 0.6269, 0.0384], ["Si", 0.6252, 0.3874, 0.04], ["Si", 0.8764, 0.1265, 0.0373], ["Si", 0.6267, 0.8748, 0.04], ["Si", 0.8798, 0.6307, 0.045], ["Si", 0.9695, 0.2793, 0.9941], ["Si", 0.2607, 0.976, 0.9979], ["Si", 0.996, 0.7718, 0.0076], ["Si", 0.2658, 0.4739, 1.0], ["Si", 0.4783, 0.273, 0.0039], ["Si", 0.7826, 0.9675, 0.9995], ["Si", 0.4782, 0.7767, 0.9982], ["Si", 0.7748, 0.5012, 0.0007], ["Ta", 0.3054, 0.6437, 0.8138], ["O", 0.9561, 0.1349, 0.7664], ["O", 0.7852, 0.0271, 0.7094], ["Ta", 0.1513, 0.8808, 0.7966], ["O", 0.2748, 0.5543, 0.5349], ["O", 0.293, 0.9746, 0.5209], ["O", 0.2246, 0.7744, 0.5614], ["O", 0.5197, 0.9701, 0.5708], ["O", 0.2605, 0.9807, 0.7673], ["O", 0.6466, 0.144, 0.6131], ["O", 0.4491, 0.7247, 0.5956], ["O", 0.7317, 0.2882, 0.7764], ["O", 0.8918, 0.867, 0.9889], ["Ta", 0.0148, 0.3126, 0.6639], ["O", 0.9886, 0.2581, 0.9461], ["Ta", 0.3208, 0.1201, 0.7358], ["O", 0.0901, 0.9766, 0.6145], ["O", 0.0474, 0.5424, 0.578], ["O", 0.5363, 0.6614, 0.667], ["Nb", 0.6213, 0.9858, 0.7255], ["Nb", 0.0028, 0.5043, 0.8542], ["O", 0.5303, 0.2303, 0.959], ["O", 0.2731, 0.0359, 0.8815], ["O", 0.7112, 0.0346, 0.8642], ["O", 0.7863, 0.2507, 0.4614], ["O", 0.3066, 0.5359, 0.6227], ["O", 0.4758, 0.5337, 0.4624], ["O", 0.6269, 0.5559, 0.743], ["O", 0.5531, 0.9913, 0.6711], ["O", 0.4984, 0.4776, 0.922], ["O", 0.5045, 0.0125, 0.9119], ["O", 0.3317, 0.2719, 0.7052], ["O", 0.7383, 0.7044, 0.4533], ["Nb", 0.6697, 0.1718, 0.8203], ["O", 0.6259, 0.2683, 0.8765], ["O", 0.1303, 0.6268, 0.4245], ["O", 0.991, 0.5791, 0.915], ["O", 0.3614, 0.2932, 0.8755], ["O", 0.8834, 0.8745, 0.4262], ["Ta", 0.8084, 0.1087, 0.5987], ["O", 0.9621, 0.8758, 0.6831], ["O", 0.1508, 0.4174, 0.6758], ["O", 0.401, 0.6876, 0.7704], ["O", 0.9735, 0.0708, 0.8999], ["O", 0.5928, 0.824, 0.7348], ["O", 0.2663, 0.2121, 0.7844], ["O", 0.6778, 0.0504, 0.7813], ["Nb", 0.3826, 0.8505, 0.5641], ["O", 0.2591, 0.816, 0.45], ["O", 0.2132, 0.5093, 0.9555], ["Nb", 0.8094, 0.6333, 0.9042], ["O", 0.3136, 0.8285, 0.8331], ["Nb", 0.8655, 0.5332, 0.5935], ["O", 0.1815, 0.0099, 0.9574], ["O", 0.8958, 0.2023, 0.6341], ["O", 0.4465, 0.7539, 0.5158], ["O", 0.5208, 0.524, 0.5578], ["O", 0.0868, 0.9565, 0.8407], ["Ta", 0.9562, 0.0173, 0.721], ["O", 0.6209, 0.1187, 0.4246], ["O", 0.3689, 0.3617, 0.4252], ["O", 0.0532, 0.1243, 0.6904], ["O", 0.7263, 0.0095, 0.9556], ["Ta", 0.5013, 0.3133, 0.9094], ["O", 0.1022, 0.8134, 0.9059], ["O", 0.1371, 0.2315, 0.6273], ["Nb", 0.1168, 0.9798, 0.9018], ["O", 0.5413, 0.8175, 0.8776], ["O", 0.851, 0.9461, 0.6063], ["Nb", 0.815, 0.5837, 0.4866], ["O", 0.0828, 0.992, 0.4535], ["Nb", 0.4154, 0.9553, 0.8632], ["Ta", 0.4297, 0.5855, 0.5157], ["O", 0.271, 0.0321, 0.6887], ["O", 0.8851, 0.7018, 0.6146], ["O", 0.3732, 0.1725, 0.6243], ["O", 0.3013, 0.4669, 0.8014], ["O", 0.0217, 0.9038, 0.7587], ["O", 0.2511, 0.1626, 0.4517], ["O", 0.369, 0.368, 0.9903], ["Ta", 0.4936, 0.6542, 0.9036], ["O", 0.426, 0.6068, 0.853], ["O", 0.4845, 0.0913, 0.7405], ["O", 0.1221, 0.7273, 0.6294], ["O", 0.9483, 0.5118, 0.4569], ["O", 0.8923, 0.6303, 0.8485], ["O", 0.5429, 0.7301, 0.9564], ["Ta", 0.1545, 0.6469, 0.9244], ["O", 0.371, 0.8782, 0.9871], ["O", 0.828, 0.1538, 0.5447], ["O", 0.8206, 0.3986, 0.5593], ["O", 0.1645, 0.5784, 0.8648], ["Nb", 0.359, 0.3139, 0.8173], ["O", 0.1474, 0.7055, 0.7949], ["Ta", 0.5264, 0.5679, 0.6181], ["O", 0.6954, 0.5523, 0.612], ["Nb", 0.9444, 0.2497, 0.8876], ["O", 0.7632, 0.5699, 0.9573], ["O", 0.7831, 0.8005, 0.909], ["O", 0.5182, 0.2888, 0.805], ["Nb", 0.21, 0.0779, 0.6369], ["O", 0.4288, 0.9861, 0.4475], ["O", 0.4866, 0.4179, 0.6452], ["Nb", 0.4941, 0.0545, 0.6199], ["Ta", 0.2617, 0.9875, 0.4676], ["O", 0.3269, 0.6957, 0.9188], ["O", 0.0886, 0.7087, 0.9755], ["O", 0.6589, 0.5991, 0.883], ["Nb", 0.8989, 0.2957, 0.7722], ["O", 0.925, 0.4388, 0.6385], ["O", 0.8432, 0.2107, 0.8372], ["O", 0.8632, 0.383, 0.9951], ["O", 0.8486, 0.6348, 0.5369], ["Nb", 0.3292, 0.4224, 0.6741], ["Ta", 0.7433, 0.2929, 0.5176], ["Ta", 0.9834, 0.8352, 0.6296], ["O", 0.9795, 0.4235, 0.8023], ["Nb", 0.6641, 0.9416, 0.9061], ["O", 0.3747, 0.5345, 0.711], ["Ta", 0.5162, 0.6545, 0.7249], ["Ta", 0.1929, 0.6213, 0.5885], ["O", 0.0807, 0.312, 0.8662], ["O", 0.5919, 0.258, 0.5279], ["O", 0.9375, 0.3321, 0.7176], ["O", 0.4864, 0.0658, 0.8308], ["O", 0.3304, 0.9533, 0.6127], ["O", 0.7061, 0.4616, 0.4914], ["O", 0.8717, 0.4116, 0.8847]]}, "structure_after_r2scan": {"lattice_angstrom": [[10.88, 0.0, 0.0], [0.0, 10.88, 0.0], [0.0, 0.0, 32.956]], "sites_fractional": [["Si", 0.997, 0.9702, 0.413], ["Si", 0.2776, 0.2537, 0.4116], ["Si", 0.0238, 0.5324, 0.4135], ["Si", 0.2275, 0.7372, 0.4092], ["Si", 0.5161, 0.0273, 0.408], ["Si", 0.733, 0.2181, 0.4153], ["Si", 0.467, 0.4748, 0.4165], ["Si", 0.7821, 0.7762, 0.4112], ["Si", 0.1231, 0.37, 0.377], ["Si", 0.3817, 0.1307, 0.3652], ["Si", 0.1247, 0.872, 0.3666], ["Si", 0.3758, 0.6231, 0.3735], ["Si", 0.6288, 0.3767, 0.3778], ["Si", 0.8817, 0.1198, 0.3749], ["Si", 0.6263, 0.8744, 0.3735], ["Si", 0.8804, 0.6286, 0.3701], ["Si", 0.9997, 0.25, 0.3323], ["Si", 0.2517, 0.0013, 0.3286], ["Si", 0.9995, 0.7495, 0.3271], ["Si", 0.2472, 0.4972, 0.3321], ["Si", 0.5092, 0.2601, 0.3292], ["Si", 0.7526, 0.9999, 0.3313], ["Si", 0.501, 0.7485, 0.3316], ["Si", 0.749, 0.4995, 0.3321], ["Si", 0.125, 0.125, 0.2889], ["Si", 0.375, 0.375, 0.2889], ["Si", 0.125, 0.625, 0.2889], ["Si", 0.375, 0.875, 0.2889], ["Si", 0.625, 0.125, 0.2889], ["Si", 0.875, 0.375, 0.2889], ["Si", 0.625, 0.625, 0.2889], ["Si", 0.875, 0.875, 0.2889], ["Si", 0.0, 0.0, 0.2476], ["Si", 0.25, 0.25, 0.2476], ["Si", 0.0, 0.5, 0.2476], ["Si", 0.25, 0.75, 0.2476], ["Si", 0.5, 0.0, 0.2476], ["Si", 0.75, 0.25, 0.2476], ["Si", 0.5, 0.5, 0.2476], ["Si", 0.75, 0.75, 0.2476], ["Si", 0.125, 0.375, 0.2063], ["Si", 0.375, 0.125, 0.2063], ["Si", 0.125, 0.875, 0.2063], ["Si", 0.375, 0.625, 0.2063], ["Si", 0.625, 0.375, 0.2063], ["Si", 0.875, 0.125, 0.2063], ["Si", 0.625, 0.875, 0.2063], ["Si", 0.875, 0.625, 0.2063], ["Si", 0.0, 0.25, 0.1651], ["Si", 0.25, 0.0, 0.1651], ["Si", 0.0, 0.75, 0.1651], ["Si", 0.25, 0.5, 0.1651], ["Si", 0.5, 0.25, 0.1651], ["Si", 0.75, 0.0, 0.1651], ["Si", 0.5, 0.75, 0.1651], ["Si", 0.75, 0.5, 0.1651], ["Si", 0.125, 0.125, 0.1238], ["Si", 0.375, 0.375, 0.1238], ["Si", 0.125, 0.625, 0.1238], ["Si", 0.375, 0.875, 0.1238], ["Si", 0.625, 0.125, 0.1238], ["Si", 0.875, 0.375, 0.1238], ["Si", 0.625, 0.625, 0.1238], ["Si", 0.875, 0.875, 0.1238], ["Si", 0.9975, 0.0071, 0.083], ["Si", 0.2471, 0.2469, 0.0813], ["Si", 0.0019, 0.4979, 0.0828], ["Si", 0.2514, 0.7473, 0.0831], ["Si", 0.5004, 0.0001, 0.0811], ["Si", 0.7477, 0.2506, 0.0804], ["Si", 0.4974, 0.504, 0.0818], ["Si", 0.7464, 0.7508, 0.083], ["Si", 0.1179, 0.3685, 0.0392], ["Si", 0.3682, 0.1184, 0.0389], ["Si", 0.1279, 0.8808, 0.0462], ["Si", 0.3704, 0.6244, 0.0384], ["Si", 0.6221, 0.3828, 0.0395], ["Si", 0.8737, 0.1238, 0.0375], ["Si", 0.624, 0.8719, 0.0391], ["Si", 0.8775, 0.6282, 0.0443], ["Si", 0.9671, 0.2753, 0.9955], ["Si", 0.2582, 0.971, 0.9981], ["Si", 0.9934, 0.7695, 0.0075], ["Si", 0.2633, 0.4718, 0.0004], ["Si", 0.4737, 0.2698, 0.0033], ["Si", 0.7808, 0.9647, 0.9995], ["Si", 0.4741, 0.7722, 0.9981], ["Si", 0.7717, 0.4959, 0.0016], ["Ta", 0.3054, 0.6372, 0.8102], ["O", 0.9391, 0.1348, 0.7677], ["O", 0.7868, 0.0159, 0.709], ["Ta", 0.15, 0.8766, 0.7947], ["O", 0.2863, 0.5368, 0.5328], ["O", 0.3037, 0.9768, 0.5212], ["O", 0.2177, 0.7679, 0.5507], ["O", 0.5434, 0.9182, 0.5714], ["O", 0.2486, 0.9714, 0.7598], ["O", 0.6701, 0.1154, 0.6062], ["O", 0.4045, 0.6778, 0.5893], ["O", 0.7199, 0.285, 0.7788], ["O", 0.8905, 0.8654, 0.9885], ["Ta", 0.0173, 0.3059, 0.6672], ["O", 0.9852, 0.2503, 0.9469], ["Ta", 0.3119, 0.1139, 0.73], ["O", 0.1114, 0.9841, 0.6072], ["O", 0.0502, 0.5507, 0.5719], ["O", 0.5328, 0.6723, 0.6616], ["Nb", 0.6206, 0.979, 0.7246], ["Nb", 0.9966, 0.4957, 0.8537], ["O", 0.5204, 0.2234, 0.9578], ["O", 0.2751, 0.023, 0.8825], ["O", 0.7066, 0.0206, 0.8628], ["O", 0.7934, 0.2517, 0.4591], ["O", 0.2523, 0.4956, 0.6229], ["O", 0.4839, 0.5334, 0.4624], ["O", 0.6278, 0.5493, 0.7339], ["O", 0.5633, 0.9798, 0.6683], ["O", 0.4866, 0.4708, 0.9199], ["O", 0.5046, 0.0012, 0.9117], ["O", 0.342, 0.2604, 0.6987], ["O", 0.7394, 0.7083, 0.454], ["Nb", 0.664, 0.1644, 0.8213], ["O", 0.6126, 0.2598, 0.8752], ["O", 0.1321, 0.6307, 0.4249], ["O", 0.9846, 0.5721, 0.9148], ["O", 0.3512, 0.282, 0.8735], ["O", 0.8863, 0.875, 0.4266], ["Ta", 0.836, 0.1007, 0.5933], ["O", 0.9877, 0.892, 0.6782], ["O", 0.1447, 0.4046, 0.6888], ["O", 0.4038, 0.6748, 0.7671], ["O", 0.973, 0.0649, 0.8983], ["O", 0.5915, 0.8173, 0.7331], ["O", 0.2614, 0.2052, 0.7789], ["O", 0.6684, 0.047, 0.7794], ["Nb", 0.367, 0.8451, 0.5575], ["O", 0.2615, 0.8208, 0.4488], ["O", 0.2091, 0.5076, 0.9558], ["Nb", 0.8014, 0.6195, 0.9042], ["O", 0.3145, 0.8257, 0.8286], ["Nb", 0.875, 0.5336, 0.5926], ["O", 0.1765, 0.002, 0.9572], ["O", 0.9154, 0.1862, 0.6335], ["O", 0.4523, 0.7512, 0.5137], ["O", 0.5503, 0.5226, 0.5543], ["O", 0.0952, 0.957, 0.8391], ["Ta", 0.9574, 0.0147, 0.7213], ["O", 0.6214, 0.1211, 0.4251], ["O", 0.3706, 0.3633, 0.426], ["O", 0.0573, 0.1378, 0.6998], ["O", 0.7271, 0.0048, 0.9546], ["Ta", 0.4885, 0.3052, 0.9084], ["O", 0.0965, 0.8072, 0.9033], ["O", 0.1595, 0.2344, 0.6333], ["Nb", 0.1157, 0.9728, 0.9018], ["O", 0.5381, 0.8076, 0.8765], ["O", 0.8802, 0.9372, 0.5957], ["Nb", 0.8198, 0.5888, 0.4865], ["O", 0.086, 0.9945, 0.4522], ["Nb", 0.4159, 0.9455, 0.8626], ["Ta", 0.4421, 0.5815, 0.5161], ["O", 0.267, 0.0273, 0.6809], ["O", 0.9059, 0.7004, 0.6174], ["O", 0.3976, 0.1487, 0.6114], ["O", 0.2939, 0.4602, 0.7997], ["O", 0.0095, 0.9001, 0.7601], ["O", 0.2533, 0.1637, 0.4505], ["O", 0.3661, 0.3667, 0.9892], ["Ta", 0.4866, 0.6471, 0.9029], ["O", 0.4196, 0.6037, 0.8512], ["O", 0.4731, 0.0743, 0.7364], ["O", 0.1452, 0.7325, 0.6228], ["O", 0.9543, 0.5156, 0.4581], ["O", 0.885, 0.6193, 0.8477], ["O", 0.5345, 0.7228, 0.9554], ["Ta", 0.1476, 0.6409, 0.9239], ["O", 0.3676, 0.8735, 0.9859], ["O", 0.8571, 0.1609, 0.5413], ["O", 0.8287, 0.4002, 0.559], ["O", 0.1554, 0.5721, 0.8641], ["Nb", 0.3477, 0.3042, 0.8152], ["O", 0.1478, 0.7016, 0.7921], ["Ta", 0.5367, 0.5694, 0.6139], ["O", 0.7092, 0.5556, 0.6133], ["Nb", 0.9383, 0.2437, 0.8894], ["O", 0.7545, 0.5621, 0.9574], ["O", 0.7772, 0.7875, 0.9092], ["O", 0.5055, 0.2817, 0.8038], ["Nb", 0.2363, 0.0805, 0.6284], ["O", 0.4283, 0.989, 0.4459], ["O", 0.475, 0.4297, 0.6374], ["Nb", 0.5195, 0.024, 0.6139], ["Ta", 0.2639, 0.9906, 0.4662], ["O", 0.3202, 0.6913, 0.9165], ["O", 0.0835, 0.7094, 0.9736], ["O", 0.6519, 0.5882, 0.882], ["Nb", 0.8863, 0.2946, 0.7706], ["O", 0.9432, 0.4312, 0.6356], ["O", 0.8303, 0.2041, 0.8399], ["O", 0.8617, 0.3803, 0.9937], ["O", 0.8457, 0.6368, 0.5381], ["Nb", 0.315, 0.4158, 0.6712], ["Ta", 0.7573, 0.294, 0.5152], ["Ta", 0.0062, 0.8371, 0.6254], ["O", 0.9735, 0.4155, 0.8017], ["Nb", 0.6638, 0.9316, 0.9063], ["O", 0.3738, 0.5324, 0.7048], ["Ta", 0.515, 0.6502, 0.7193], ["Ta", 0.2035, 0.6107, 0.5832], ["O", 0.0727, 0.3063, 0.8666], ["O", 0.611, 0.2463, 0.5273], ["O", 0.914, 0.3305, 0.7157], ["O", 0.4843, 0.0595, 0.8307], ["O", 0.3484, 0.9294, 0.6092], ["O", 0.7159, 0.4611, 0.4903], ["O", 0.8643, 0.4057, 0.8858]]}, "definitions": "The barrier for holes is the channel's valence edge less the insulator's, and that for electrons is the insulator's conduction edge less the channel's. By our own rule, the glass's valence edge passes over one filled level for every 20 anions, which in oxides usually puts it 0.2 to 0.7 eV under the highest, and with nitrogen can put it further. Its conduction edge passes over up to as many empty levels that are spread over fewer than ten atoms.", "run_times": ["r²SCAN and HSE06 on the channel's crystal in our DFT code (8 atoms): 26 s on 16 vCPUs (Intel Xeon).", "melt, quench and vibrations of the glass with PET-MAD, 6 runs (98 atoms): 1,525 to 1,622 s each on 4 vCPUs (AMD EPYC).", "r²SCAN relaxation of the glass in our DFT code, 6 runs (98 atoms): 204 to 607 s each on 16 vCPUs (AMD EPYC, Intel Xeon).", "levels of the glass in our DFT code, once with HSE06 and twice with dielectric-dependent PBE0, 6 runs (98 atoms): 235 to 574 s each on 16 vCPUs (AMD EPYC, Intel Xeon).", "melt and quench of the insulator on the channel with PET-MAD, 10 runs (216 atoms): 1,036 to 6,922 s each on 16 vCPUs (AMD EPYC).", "r²SCAN relaxation of the stack in our DFT code, 10 runs (216 atoms): 163 to 424 s each on 16 vCPUs (AMD EPYC, Intel Xeon)."]}